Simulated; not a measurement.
{"formula": "RuAl", "space_group": "Pm-3m", "property": "relaxed structure and ground state", "method": {"name": "r²SCAN-L", "program": "VASP 6.6.1", "in_general": "The crystal is relaxed with density functional theory in VASP, a plane-wave PAW code, using r²SCAN-L, a meta-GGA functional that takes the density's Laplacian in place of the orbitals' kinetic energy, with spin. DFT starts from a learned potential's guess (PET-MAD or PET-OMat) where that lies near the starting structure, and from the starting structure too where the guess goes far. A few collinear magnetic orders are tried wherever a moment survives, and the relaxation keeps the starting symmetry unless such an order lowers it. All this is at 0 K, for perfectly ordered crystals, without zero-point energy, spin–orbit coupling, a Hubbard U or long-range dispersion forces. VASP gives the energies, forces and stresses, and our own optimiser moves the atoms and the cell, with the stress corrected for the finite cutoff. With moments it converges badly in VASP at these settings. In our tests on 16 small magnets a tenth of its runs failed, and only four crystals had a result after four or more hours on 16 CPUs. Four elements that it doesn't take here converged in it to energies that seem too low by over 0.1 eV per atom, and a compound could do the same.", "caveats": ["In our tests this functional took one or more elements, which it isn't run on, to energies that seem too low by over 0.1 eV per atom. A compound could do the same."]}, "values": {"volume_Å3_per_atom": 13.39, "density_g_per_cm3": 7.94, "formation_energy_eV_per_atom": -0.668, "band_gap_eV": 0.0, "magnetic_order": "none"}, "structure": {"cell": {"a": 2.992}, "sites": [["Ru", "1a", 0, 0, 0], ["Al", "1b", 0.5, 0.5, 0.5]], "relaxed_in": "r²SCAN-L", "starting_structure": "a measured one from the Crystallography Open Database", "before_relaxation": {"space_group": "Pm-3m", "cell": {"a": 2.992}, "sites": [["Ru", "1a", 0, 0, 0], ["Al", "1b", 0.5, 0.5, 0.5]]}}, "measured": ["Measured at an unlisted temperature: a = 2.992 Å (Acta Metallurgica 41, 863, 1993; COD 1527371). The relaxed volume is the same."], "notes_on_the_results": {"notes": ["Relaxed RuAl: space group Pm-3m, 2 atoms in the primitive cell, 13.39 Å³ per atom, 7.94 g/cm³", "Neighbours: Ru has 8 Al at 2.59 Å and 6 Ru at 2.99 Å. Al has 8 Ru at 2.59 Å and 6 Al at 2.99 Å.", "Formation energy: −0.668 eV per atom, from hcp Ru (space group P6_3/mmc) and fcc Al (space group Fm-3m).", "Magnetism: no moments. No lower state came from starting with parallel or opposed spins.", "Band gap (r²SCAN-L): none, so it is a metal. The density of states at the Fermi level, averaged over about 0.1 eV, is 0.83 per eV per atom."]}, "run_times": {"this_calculation": ["VASP, r²SCAN-L single point, 7 runs (light settings): from 24 s (2 atoms, 2,048 k-points) to 1.9 min (4 atoms, 1,024 k-points, spin-polarised) on 4 vCPUs, summing to 6.8 min.", "The learned potential PET-OMat, finite-difference Hessian to precondition DFT's relaxation, 2 runs (2 atoms): 9 s each on 4 vCPUs (Intel Xeon).", "VASP, r²SCAN-L relaxation, 2 runs (2 atoms, 3 steps): 67 s (2,048 k-points) and 85 s (4,394 k-points) on 4 vCPUs (Intel Xeon).", "VASP, r²SCAN-L single point with band energies (2 atoms, 1,458 k-points, bands at 146 k-points): 41 s on 4 vCPUs (Intel Xeon).", "Together these used 41 vCPU-minutes."]}}